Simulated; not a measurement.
{"formula": "NiSeO4", "space_group": "Pmn2_1", "property": "band gap", "method": {"name": "HSE06, without phonons or spin–orbit coupling", "program": "dft", "known_error": "In our tests on 44 magnetic insulators of 3d metals, HSE06 missed the measured gap, mostly an edge of absorption, by 0.7 eV on average, and was usually too wide."}, "notes": ["Whether the gap is direct is judged in the zone of the magnetic cell, which is twice as large as the crystal's primitive cell and folds its bands.", "Excitations within a partly filled d shell can absorb light far below this gap.", "The remaining notes are on the crystal's structure and ground state.", "r²SCAN+U can choose the wrong magnetic order, or give one to a crystal that really has none."], "values": {"band_gap_eV": 4.69, "gap_type": "indirect", "least_direct_gap_eV": 4.8, "sizes_of_the_largest_moments_within_atomic_spheres_μB": {"Ni": 1.74}}, "structure": {"cell": {"a": 5.84, "b": 4.914, "c": 4.773}, "sites": [["Ni", "2a", 0, 0.0447, 0], ["Se", "2a", 0, 0.6516, 0.4249], ["O", "2a", 0, 0.3392, 0.319], ["O", "2a", 0, 0.685, 0.7644], ["O", "4b", 0.2183, 0.8251, 0.2802]], "relaxed_in": "r²SCAN+U (U = 2.4 eV on Ni)", "starting_structure": "a calculated one from the Alexandria database"}, "ground_state": {"method": "r²SCAN+U", "program": "dft", "energy_above_hull_meV_per_atom": 56, "band_gap_eV": 3.5, "magnetic_order": "antiferromagnetic"}, "notes_on_the_results": {"notes": ["The remaining notes are on the crystal's structure and ground state.", "The crystal lies 56 meV per atom above another structure of this formula, a measured one (COD 1537319) in space group Cmcm."]}, "run_times": {"this_property": ["HSE06 single point with band energies (24 atoms, 16 k-points, bands at 6 k-points, spin-polarised): 54 s on 16 vCPUs (AMD EPYC)."]}}